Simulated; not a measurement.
{"formula": "KNaAgPS4", "space_group": "I-4", "property": "orbital make-up of the electronic states", "method": {"name": "r²SCAN, with Löwdin's projections of the states", "program": "our DFT code", "known_error": "In our tests on 61 crystals, our DFT code and VASP agreed within 0.05 eV on a centre and 1 point on a share nine times in ten, but another choice of orbitals often changes a share by 10 to 60% of itself, and typically moves a centre by 0.1 eV, or by 0.3 for an early metal's d and 0.7 for a metal's p."}, "notes": ["Our DFT code projects the states on free atoms' orbitals, made orthogonal by Löwdin's method, and our own script averages over energy, so counts and shares are approximate.", "A shell's centre is the mean energy of the middle 80% of its filled states, over all its element's atoms, and its marks are the means around their 10% and 90% points. Its count includes its share of the bonds, so a formally empty shell has one too.", "Energies are from the valence-band top, and states are counted down to −12 eV, or −17 for K 3p, P 3p and S 3p. A shell may have gaps between its marks, so its centre is a mean and needn't be a level. Weight in a distant band can pull a mark far out, and the centre too.", "The shares of the highest filled and the lowest empty state are means over any states that are degenerate with them. Those within 0.3 eV can differ, since a flatter band nearby can outweigh that state.", "The remaining notes are on the crystal's structure and ground state.", "r²SCAN puts Cu's and Ag's filled d levels too high, so such a compound's gap is typically 0.6 to 1.1 eV too narrow, and can close."], "caution": "Some of these results are doubtful; see the notes after them.", "structure": {"cell": {"a": 6.842, "c": 8.102}, "sites": [["K", "2a", 0, 0, 0], ["Na", "2c", 0, 0.5, 0.25], ["Ag", "2d", 0, 0.5, 0.75], ["P", "2b", 0, 0, 0.5], ["S", "8g", 0.1648, 0.1878, 0.6409]], "relaxed_in": "r²SCAN", "starting_structure": "a calculated one from the Open Quantum Materials Database"}, "values": {"filled_shells": {"K 3p": {"electrons_per_atom": 6.0, "centre_eV": -13.57, "lower_mark_eV": -13.7, "upper_mark_eV": -13.2}, "Ag 4d": {"electrons_per_atom": 9.8, "centre_eV": -3.23, "lower_mark_eV": -4.3, "upper_mark_eV": -1.4}, "P 3p": {"electrons_per_atom": 2.8, "centre_eV": null, "lower_mark_eV": null, "upper_mark_eV": -4.4}, "S 3p": {"electrons_per_atom": 4.8, "centre_eV": -2.79, "lower_mark_eV": -6.1, "upper_mark_eV": -0.8}}, "shares_within_0.3_eV_of_the_valence_band_top_percent": {"S 3p": 73, "Ag 4d": 22, "P 3p": 1, "the rest": 4}, "shares_within_0.3_eV_of_the_conduction_band_bottom_percent": {"S 3p": 47, "Ag 4d": 2, "P 3p": 2, "the rest": 49}, "shares_of_the_highest_filled_state_percent": {"S 3p": 74, "Ag 4d": 21, "the rest": 4}, "shares_of_the_lowest_empty_state_percent": {"S 3p": 50, "Ag 4d": 4, "the rest": 46}}, "ground_state": {"method": "r²SCAN", "program": "our DFT code", "energy_above_hull_meV_per_atom": 0, "magnetic_order": "none"}, "notes_on_the_results": {"notes": ["Part of P 3p lies far down, among the s bands, which pull its lower mark down to −13.2 eV, and can pull its centre too, which comes out at −8.08 eV, so neither is given as a value.", "The highest energy at which K 3p holds most of the states is −13.49 eV, and the next band begins 0.20 eV above that.", "The rest of the states lies in shells that aren't named, such as most elements' outer s, or in no orbital, as between the atoms. At the conduction-band bottom it is so large that the named shells are a poor description. Most metals' empty p shells aren't projected on, so their neighbours' counts and shares take in part of that weight."]}, "run_times": {"this_property": ["Our DFT code, r²SCAN single point with density of states (8 atoms, 5×5×5 k-mesh, 12×12×12 k-mesh for the density of states): 40 s on 16 vCPUs (Intel Xeon)."]}}